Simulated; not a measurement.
{"formula": "Li3Sc3SnGe2", "space_group": "P-62m", "property": "optical response and colour of a metal", "method": {"name": "r²SCAN", "program": "dft", "known_error": "In our tests on 21 metals, its reflectance near 633 nm missed the measured one by 4 percentage points in the median, but by 19 to 28 in copper, TiN and AuAl₂, and in an earlier test by 38 in VN."}, "notes": ["The spectrum is that of independent particles, without local fields or spin–orbit coupling. The free electrons' damping isn't calculated, but taken as 0.1 eV. The transitions between bands are smeared by 0.1 eV, and their lifetimes, which would smooth peaks and dips, are left out.", "A reflectance is a flat surface's at normal incidence, and the colour is that of its mirror reflection in daylight. They and ε are means over polarisations. The film is free-standing and has that mean ε, and the sunlight is AM1.5G. The sphere is far smaller than the wavelength, and a value for a range is a mean over photon energy. The dip is the lowest clear local minimum from 390 to 750 nm, and its place is only rough.", "The lowest plasmon is taken as the first energy at which ε₁ rises through zero with an ε₂ under 2, or under 5 if that zero is sharp. The strongest peak of energy loss can lie far higher. Over 8 eV ε₁ often grazes zero, so the plasmon can be many eV wide, and another zero could have counted. Its energy hasn't been tested against measurement."], "values": {"unscreened_plasma_energy_of_free_electrons_eV": 1.64, "least_unscreened_plasma_energy_over_polarisations_eV": 1.47, "polarisation_of_plasmon_and_onset": "along c", "lowest_plasmon_eV": 14.78, "interband_onset_eV": null, "reflectance_percent": {"450 nm": 52, "550 nm": 52, "633 nm": 51, "650 nm": 52}, "permittivity_at_633_nm": {"ε1": 6.5, "ε2": 21}, "dip_in_reflectance": {"wavelength_nm": 410, "reflectance_percent": 46}, "interband_ε2": {"0.5 eV": 15, "0.75 eV": 12, "1 eV": 16, "1.25 eV": 19, "1.5 eV": 22, "2 eV": 20, "3 eV": 12, "5 eV": 7.4}, "colour_CIELAB": {"L*": 77, "a*": -3, "b*": 0, "C*": 3}, "sunlight_absorbed_by_an_opaque_piece_percent": 50, "daylight_through_a_10_nm_film_percent": 20, "width_of_hyperbolic_range_eV": 0.0, "absorption_of_a_small_sphere_in_water_um2_per_um3": {"400 to 700 nm": 14, "700 to 1350 nm": 3.3}, "mean_interband_ε2_from_800_to_2500_nm": 16}, "structure": {"cell": {"a": 6.741, "c": 4.172}, "sites": [["Li", "3f", 0.2427, 0, 0], ["Sc", "3g", 0.5476, 0, 0.5], ["Sn", "1b", 0, 0, 0.5], ["Ge", "2c", "1/3", "2/3", 0]], "relaxed_in": "r²SCAN", "starting_structure": "a calculated one from the Open Quantum Materials Database"}, "ground_state": {"method": "r²SCAN", "program": "dft", "energy_above_hull_meV_per_atom": 0, "magnetic_order": "none"}, "notes_on_the_results": {"notes": ["The free electrons' plasma energy is 1.64 eV (1.5 across c and 1.9 along c). The plasmon is given for light polarised along c, where the crystal conducts best. That polarisation's ε₁ first rises through zero at 0.26 eV, but with an ε₂ of 56 that is too damped to count as a plasmon. The lowest zero that is sharp, or has little loss, is the plasmon at 14.78 eV.", "Up to 8 eV, the mean ε₂ of the transitions between bands has a local peak of 25 at 1.7 eV. For light polarised along c, the ε₂ of the transitions between bands is already over 1 at 0.3 eV, the lowest energy that is looked at, so no onset is given. A clear window, in which it stays under 1 just above the plasmon, is looked for only where the plasmon lies under 5 eV.", "The absorption of a small sphere of it in water has no strong, clear peak between 0.5 and 5 eV, but rises to 65 μm² per μm³ by 5 eV. The sphere's plasmon needs ε₁ near −3.5 and a small ε₂.", "From 3.87 eV to 4.70 eV, ε₁ is negative for one polarisation and positive for another, and that is the widest of several such stretches. But to count as hyperbolic it has to be larger in size than ε₂ in both, and no such range is 0.05 eV wide. Within that stretch it comes nearest at 4.06 eV, where ε is −1.4 + 7.1i across c and 1.5 + 7.5i along c."]}, "run_times": {"this_property": ["r²SCAN single point with independent-particle optics (9 atoms, 539 k-points, 107 bands, k·p interpolation between the k-points): 48 s on 4 vCPUs (Intel Xeon)."]}}